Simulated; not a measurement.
{"formula": "EuSe", "space_group": "Fm-3m", "property": "the elastic constants, and the bulk, shear and Young's moduli, in a hybrid", "method": {"name": "small strains in a hybrid, starting from the crystal as relaxed in r²SCANh", "program": "dft", "run_in": "r²SCANh", "as_run": ["The DFT code strained the relaxed crystal in r²SCANh. Its stresses aren't corrected for its coarse k-mesh, since r²SCAN may not hold this insulator's state."], "in_general": "The crystal is strained slightly along each independent direction, in the hybrid that relaxed it and its own magnetic order. Each cell's atoms are relaxed on a coarse k-mesh, and r²SCAN's change of stress on a fine one corrects for that, except in a magnetic or correlated insulator, or where a strain nearly closes r²SCAN's gap. The moduli are Hill's means at 0 K. The DFT code relaxes the crystal and each strained cell's atoms, and gives the stresses. Our own scripts combine them and fit the constants."}, "notes": ["The DFT code strained the relaxed crystal in r²SCANh. Its stresses aren't corrected for its coarse k-mesh, since r²SCAN may not hold this insulator's state."], "structure": {"cell": {"a": 6.177}, "sites": [["Eu", "4a", 0, 0, 0], ["Se", "4b", 0.5, 0.5, 0.5]], "relaxed_in": "r²SCANh", "starting_structure": "a measured one from the Crystallography Open Database"}, "values": {"bulk_modulus_in_GPa": 45, "shear_modulus_in_GPa": 33, "Young's_modulus_in_GPa": 79}, "notes_on_the_results": {"notes": ["Elastic constants in GPa (atoms relaxed under strains of about 1%): C₁₁ = 114, C₁₂ = 11.1, C₄₄ = 24.1.", "A polycrystal, by Hill's mean: bulk modulus 45.4 GPa, shear modulus 32.8 GPa, Young's modulus 79.4 GPa, Poisson's ratio 0.21."]}, "run_times": {"this_calculation": ["r²SCANh relaxation in a fixed cell for the elastic constants, 3 runs (2 atoms, 9×9×9 k-mesh, spin-polarised, 1 step): 2.5 to 3.7 min each on 16 vCPUs (Intel Xeon), summing to 9.4 min."]}}